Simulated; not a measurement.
{"formula": "Ti5ZnSb3", "space_group": "P6_3/mcm", "property": "relaxed structure and formation energy", "method": {"name": "r²SCAN", "program": "dft", "known_error": "On compounds other than oxides and halides in our tests, it missed measured formation enthalpies by 0.06 eV per atom and volumes by 1.6% on average. Its competing phases and elements may have used any of our builds. Put on one zero, their energies agreed within 0.13 meV per atom in nine of ten, but about one magnetic run in fifty ended in another state."}, "notes": ["A learned potential took the relaxation's first steps, and DFT finished it. No distortion of lower symmetry was looked for, except any that an order of spins or orbitals brings, so the crystal may be unstable against one.", "The values with spin–orbit coupling rest on a further run, with no atom moved. All the others leave it out.", "The hull is built from a list of measured and predicted phases of these elements, in the same method. Most of those were relaxed by a learned potential and then loosely by DFT, which in a few left the potential's cell as it was.", "In our tests the cohesive energies of 22 transition metals missed by 0.4 eV per atom on average, and a compound carries its elements' errors in proportion.", "The states at the Fermi level are averaged over about 0.1 eV.", "A label such as Ti1 counts that element's sites, in the structure's order.", "The formation energy is relative to ω-Ti (lower in r²SCAN than its usual form), hcp Zn and rhombohedral Sb.", "Our list of phases has no other structure of this formula, so none was compared."], "values": {"formation_energy_eV_per_atom": -0.578, "energy_above_hull_meV_per_atom": 0, "cohesive_energy_eV_per_atom": 4.19, "band_gap_eV": 0.0, "states_at_fermi_level_per_eV_per_atom": 0.46, "unenhanced_sommerfeld_coefficient_mJ_per_K2_per_mol_of_atoms": 1.08, "density_g_per_cm3": 6.99, "volume_Å3_per_atom": 17.68, "magnetic_order": "none", "formation_energy_with_spin_orbit_eV_per_atom": -0.577, "band_gap_with_spin_orbit_eV": 0.0, "states_at_fermi_level_with_spin_orbit_per_eV_per_atom": 0.46, "dimensions_of_bonding": 3, "is_polar": false, "nearest_neighbours_Å": {"Ti–Zn": 2.6, "Ti–Ti": 2.75, "Ti–Sb": 2.79}, "neighbours": {"Ti1": "8 Ti (2 at 2.75 and 6 at 3.31 Å) and 6 Sb at 2.89 Å", "Ti2": "2 Zn at 2.60 Å, 5 Sb (2 at 2.79, 1 at 2.82 and 2 at 2.91 Å) and 4 Ti at 3.31 Å", "Zn": "6 Ti at 2.60 Å and 2 Zn at 2.75 Å", "Sb": "9 Ti at 2.79 to 2.91 Å"}, "shortest_distances_of_other_pairs_Å": {"Sb–Sb": 3.34, "Zn–Sb": 3.42}, "lowest_mixture_of_other_formulas": [{"formula": "Ti10ZnSb5", "space_group": "I422", "share_of_atoms": 0.593, "formation_energy_eV_per_atom": -0.56, "structure_is_by_analogy": true}, {"formula": "TiSb", "space_group": "P6_3/mmc", "share_of_atoms": 0.296, "formation_energy_eV_per_atom": -0.567, "structure_is_from": "the Materials Project"}, {"formula": "TiZn2", "space_group": "P6_3/mmc", "share_of_atoms": 0.111, "formation_energy_eV_per_atom": -0.29, "structure_is_from": "the Materials Project"}], "energy_above_that_mixture_meV_per_atom": -46}, "structure": {"cell": {"a": 8.168, "c": 5.508}, "sites": [["Ti", "4d", "1/3", "2/3", 0], ["Ti", "6g", 0.2705, 0, 0.25], ["Zn", "2b", 0, 0, 0], ["Sb", "6g", 0.6162, 0, 0.25]], "relaxed_in": "r²SCAN", "before_relaxation": {"source": "a guess, made by putting other elements into another crystal's structure, and relaxing or resizing it with learned potentials", "space_group": "P6_3/mcm", "cell": {"a": 8.216, "c": 5.502}, "sites": [["Ti", "4d", "1/3", "2/3", 0], ["Ti", "6g", 0.2703, 0, 0.25], ["Zn", "2b", 0, 0, 0], ["Sb", "6g", 0.6146, 0, 0.25]]}}, "notes_on_the_results": {"notes": ["The relaxed crystal is itself among the listed phases, one built by analogy with a form of Hf₅ZnSb₃.", "No lower state came from starting with parallel or opposed spins."]}, "run_times": {"relaxation_and_ground_state": ["The learned potential PET-MAD, first guess at the structure, which DFT may not use (18 atoms): 7 s on 4 vCPUs (AMD EPYC).", "r²SCAN single point, 5 runs (18 atoms): from 14 s (175 k-points, light settings) to 27 s (45 k-points, spin-polarised) on 4 vCPUs (Intel Xeon), summing to 1.7 min.", "r²SCAN single point, 8 runs (spin-polarised, light settings): from 6 s (18 atoms, 175 k-points) to 78 s (36 atoms, 126 k-points) on 16 vCPUs (Intel Xeon), summing to 4.0 min.", "r²SCAN relaxation (18 atoms, 175 k-points, 5 steps): 10 s on 16 vCPUs (Intel Xeon).", "r²SCAN single point with band energies (18 atoms, 175 k-points, bands at 78 k-points): 8 s on 16 vCPUs (AMD EPYC).", "r²SCAN single point with density of states (18 atoms, 96 k-points, 768-point k-mesh for the density of states): 14 s on 16 vCPUs (Intel Xeon).", "r²SCAN+SOC single point with density of states (18 atoms, 96 k-points, 768-point k-mesh for the density of states): 45 s on 16 vCPUs (Intel Xeon).", "Together these used 92 vCPU-minutes."]}}